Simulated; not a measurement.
{"formula": "Au8Zn3", "space_group": "C2/m", "property": "electric field gradients and quadrupole couplings", "method": {"name": "r²SCAN", "program": "dft", "known_error": "These runs use's own PAW data, which differ from the ground state's."}, "notes": ["The gradients are for atoms at rest. Vzz is the tensor's principal value of largest size. A coupling is the size of eQVzz/h, for the isotope's tabulated quadrupole moment Q (Stone, IAEA, INDC(NDS)-0833, 2021). A site's number counts its element's sites in the structure's order.", "Spin–orbit coupling is left out, which can move the gradients at and beside Au. In our tests it moved some heavy elements' by next to nothing, and Bi's in Bi₂Se₃ by over half."], "caution": "Some of these results are doubtful; see the notes after them.", "values": {"sites": {"Au1": {"Vzz_1e21_V_per_m2": -6.79, "asymmetry": 0.13, "Vzz_axis": "at 88° to its shortest bond (to Zn)", "isotope": "197Au", "quadrupole_coupling_size_MHz": 89.9, "highest_NQR_line_MHz": 45.0}, "Au2": {"Vzz_1e21_V_per_m2": -7.1, "asymmetry": 0.45, "Vzz_axis": "at 87° to its shortest bond (to Zn)", "isotope": "197Au", "quadrupole_coupling_size_MHz": 94.0, "highest_NQR_line_MHz": 48.5}, "Au3": {"Vzz_1e21_V_per_m2": 9.07, "asymmetry": 0.54, "Vzz_axis": "along b", "isotope": "197Au", "quadrupole_coupling_size_MHz": 120, "highest_NQR_line_MHz": 62.8}, "Au4": {"Vzz_1e21_V_per_m2": 13.3, "asymmetry": 0.78, "Vzz_axis": "along b", "isotope": "197Au", "quadrupole_coupling_size_MHz": 175, "highest_NQR_line_MHz": 96.2}, "Zn1": {"Vzz_1e21_V_per_m2": 3.03, "asymmetry": 0.31, "isotope": "67Zn", "quadrupole_coupling_size_MHz": 8.95, "highest_NQR_line_MHz": 2.64}, "Zn2": {"Vzz_1e21_V_per_m2": 1.91, "asymmetry": 0.93, "isotope": "67Zn", "quadrupole_coupling_size_MHz": 5.65, "highest_NQR_line_MHz": 1.51}}}, "structure": {"cell": {"a": 9.669, "b": 3.629, "c": 10.852, "beta": 106.54}, "sites": [["Au", "4i", 0.2017, 0, 0.2799], ["Au", "4i", 0.2924, 0, 0.9182], ["Au", "4i", 0.3762, 0, 0.5473], ["Au", "4i", 0.4567, 0, 0.1861], ["Zn", "2a", 0, 0, 0], ["Zn", "4i", 0.0906, 0, 0.6356]], "relaxed_in": "r²SCAN", "starting_structure": "a calculated one from the Alexandria database"}, "ground_state": {"method": "r²SCAN", "program": "dft", "energy_above_hull_meV_per_atom": 14, "magnetic_order": "none"}, "notes_on_the_results": {"notes": ["At Au3, a coarser mesh of k-points changes the gradient by 7%.", "By Löwdin's projections in the DFT code, Au2's d orbitals hold 9.77 electrons, and dxy + dx²−y² − (dxz + dyz)/2 − dz² is 0.00, with z along the axis of Vzz; Au3's d orbitals hold 9.78 electrons, and dxy + dx²−y² − (dxz + dyz)/2 − dz² is −0.01, with z along the axis of Vzz; Au4's d orbitals hold 9.79 electrons, and dxy + dx²−y² − (dxz + dyz)/2 − dz² is −0.02, with z along the axis of Vzz. These counts move charge from anions to cations, so they compare only between sites with like neighbours, and to about 0.03 electron. A positive imbalance makes Vzz more positive, but uneven p orbitals, which aren't counted, often outweigh it.", "The gradient at Au1, Au2, Au3 and Au4 is less sure than the known error says. Those of linear gold(I) were 11 to 38% too small, and those of square-planar gold(III) up to 1.9 mm/s off, most of all where the measured one is near zero.", "At Zn1 and Zn2, a coarser mesh of k-points may change the gradient by up to a quarter, or by 0.04 × 10²¹ V/m² where it is small.", "Where the asymmetry is near 1, Vzz's sign and axis say little."]}, "run_times": {"this_property": ["r²SCAN single point with electric field gradients (11 atoms, 1,080 k-points): 47 s on 16 vCPUs (Intel Xeon).", "r²SCAN single point with electric field gradients on a coarser k-mesh as a check (11 atoms, 540 k-points): 46 s on 4 vCPUs (Intel Xeon).", "r²SCAN single point (11 atoms, 540 k-points): 24 s on 16 vCPUs (AMD EPYC).", "Together these used 22 vCPU-minutes."]}}